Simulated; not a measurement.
{"formula": "Ca2Ni2O5", "space_group": "Pbam", "property": "band gap", "method": {"name": "HSE06, without phonons or spin–orbit coupling", "program": "dft", "known_error": "In our tests HSE06 and r²SCAN disagreed on which magnets are half-metals, as on Co₂MnSi and Co₂FeSi, and we have no test of one spin's gap against measurement."}, "notes": ["HSE06 exaggerates a metal's splitting of the spins, and can make a half-metal of one that really has no such gap, or no moments.", "The calculation keeps the crystal's symmetry, so it could miss a gap that needs orbitals or charges to order, or atoms to pair.", "The remaining notes are on the crystal's structure and ground state.", "r²SCAN+U can choose the wrong magnetic order, or give one to a crystal that really has none."], "caution": "The crystal's structure or ground state is in some doubt; see the notes after the results.", "structure": {"cell": {"a": 5.311, "b": 10.048, "c": 3.756}, "sites": [["Ca", "4g", 0.1936, 0.1308, 0], ["Ni", "4h", 0.2313, 0.3737, 0.5], ["O", "2b", 0, 0, 0.5], ["O", "4g", 0.2123, 0.3955, 0], ["O", "4h", 0.0777, 0.711, 0.5]], "relaxed_in": "r²SCAN+U (U = 2.4 eV on Ni)", "starting_structure": "a calculated one from the Materials Project"}, "values": {"band_gap_eV": 0.0, "gap_of_one_spin_eV": 2.32, "sizes_of_the_largest_moments_within_atomic_spheres_μB": {"Ni": 0.97}}, "ground_state": {"method": "r²SCAN+U", "program": "dft", "energy_above_hull_meV_per_atom": 98, "band_gap_eV": 0.0, "magnetic_order": "ferromagnetic"}, "notes_on_the_results": {"notes": ["The valence and conduction bands overlap, by at least 0.13 eV.", "It is a half-metal in HSE06: the minority spin has a gap of 2.32 eV, with the Fermi level about 0.3 eV above the gap's lower edge.", "In r²SCAN+U it is a half-metal too.", "The remaining notes are on the crystal's structure and ground state.", "The crystal comes out as a metal with its U, which suits insulators: a U favours moments, and an order of charges or orbitals that would open a gap can be missed."]}, "run_times": {"this_property": ["HSE06 single point with band energies, 2 runs (18 atoms, 105 k-points, bands at 15 k-points, spin-polarised): 1.7 to 1.8 min each on 16 vCPUs (AMD EPYC).", "PBEsol+U single point, 2 runs (18 atoms, 18 k-points, spin-polarised): 5 to 6 s each on 4 vCPUs (AMD EPYC).", "PBEsol+U search for the lowest filling of the orbitals (18 atoms, 18 k-points, spin-polarised, light settings): 21 s on 4 vCPUs (AMD EPYC).", "Together these used 59 vCPU-minutes."]}}